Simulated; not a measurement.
{"formula": "MnPt5Zn4", "space_group": "P4/mmm", "property": "relaxed structure and formation energy", "method": {"name": "r²SCAN", "program": "our DFT code", "known_error": "On magnetic metals in our tests, it missed measured formation enthalpies by 0.08 eV per atom and volumes by 2% on average. Its competing phases and elements may have used any of our builds. Put on one zero, their energies agreed within 0.13 meV per atom in nine of ten, but about one magnetic run in fifty ended in another state."}, "notes": ["A learned potential took the relaxation's first steps, and DFT finished it. No distortion of lower symmetry was looked for, except any that an order of spins or orbitals brings, so the crystal may be unstable against one.", "The values with spin–orbit coupling rest on a further run, with no atom moved and the spins started along c. All the others leave it out. In our tests on six compounds, our DFT code and VASP differed by 0.01 eV per atom on average in the coupling's effect on the formation energy.", "The hull is built from a list of measured and predicted phases of these elements, in the same method. Most of those were relaxed by a learned potential and then loosely by DFT, which in a few left the potential's cell as it was.", "In our tests the cohesive energies of 22 transition metals missed by 0.4 eV per atom on average, and a compound carries its elements' errors in proportion.", "The states at the Fermi level are averaged over about 0.1 eV.", "A label such as Pt1 counts that element's sites, in the structure's order.", "The formation energy is relative to antiferromagnetic δ-Mn (lower in r²SCAN than its usual form), fcc Pt and hcp Zn.", "Our list of phases has no other structure of this formula, so none was compared.", "r²SCAN can give a metal moments that are too large, or that the real one lacks, and can choose the wrong order."], "structure": {"cell": {"a": 2.852, "c": 17.546}, "sites": [["Mn", "1a", 0, 0, 0], ["Pt", "1d", 0.5, 0.5, 0.5], ["Pt", "2h", 0.5, 0.5, 0.1037], ["Pt", "2h", 0.5, 0.5, 0.3016], ["Zn", "2g", 0, 0, 0.2029], ["Zn", "2g", 0, 0, 0.4008]], "relaxed_in": "r²SCAN", "before_relaxation": {"source": "a calculated one from the Alexandria database", "space_group": "P4/mmm", "cell": {"a": 2.886, "c": 17.62}, "sites": [["Mn", "1a", 0, 0, 0], ["Pt", "1d", 0.5, 0.5, 0.5], ["Pt", "2h", 0.5, 0.5, 0.1011], ["Pt", "2h", 0.5, 0.5, 0.3009], ["Zn", "2g", 0, 0, 0.2018], ["Zn", "2g", 0, 0, 0.4006]]}}, "values": {"formation_energy_eV_per_atom": -0.658, "energy_above_hull_meV_per_atom": 1, "cohesive_energy_eV_per_atom": 4.41, "band_gap_eV": 0.0, "states_at_fermi_level_per_eV_per_atom": 0.23, "unenhanced_sommerfeld_coefficient_mJ_per_K2_per_mol_of_atoms": 0.55, "density_g_per_cm3": 15.03, "volume_Å3_per_atom": 14.27, "magnetic_order": "antiferromagnetic", "kind_of_order_is_decided_in_this_method": true, "net_moment_μB_per_formula_unit": 0.0, "formation_energy_with_spin_orbit_eV_per_atom": -0.626, "band_gap_with_spin_orbit_eV": 0.0, "states_at_fermi_level_with_spin_orbit_per_eV_per_atom": 0.25, "dimensions_of_bonding": 3, "is_polar": false, "nearest_neighbours_Å": {"Pt–Zn": 2.66, "Mn–Pt": 2.72}, "neighbours": {"Mn": "8 Pt at 2.72 Å and 4 Mn at 2.85 Å [cuboctahedron]", "Pt1": "8 Zn at 2.66 Å and 4 Pt at 2.85 Å [cuboctahedron]", "Pt2": "4 Zn at 2.66 Å, 4 Mn at 2.72 Å and 4 Pt at 2.85 Å [cuboctahedron]", "Pt3": "8 Zn at 2.66 Å and 4 Pt at 2.85 Å [cuboctahedron]", "Zn1": "8 Pt at 2.66 Å and 4 Zn at 2.85 Å [cuboctahedron]", "Zn2": "8 Pt at 2.66 Å and 4 Zn at 2.85 Å [cuboctahedron]"}, "shortest_distances_of_other_pairs_Å": {"Mn–Zn": 3.56}, "lowest_mixture_of_other_formulas": [{"formula": "PtZn", "space_group": "P4/mmm", "share_of_atoms": 0.6, "formation_energy_eV_per_atom": -0.632, "structure_is_from": "the Materials Project"}, {"formula": "MnPt2Zn", "space_group": "I4/mmm", "share_of_atoms": 0.4, "formation_energy_eV_per_atom": -0.699, "structure_is_from": "the Materials Project"}], "energy_above_that_mixture_meV_per_atom": 1}, "notes_on_the_results": {"notes": ["Its electrons could fill whole bands, but these overlap the next by at least 1.83 eV."]}, "run_times": {"relaxation_and_ground_state": ["The learned potential PET-OMat, first guess at the structure, which DFT may not use (10 atoms): 17 s on 4 vCPUs (Intel Xeon).", "Our DFT code, r²SCAN single point, 5 runs (10 atoms, spin-polarised): from 9 s (64 k-points) to 31 s (576 k-points) on 4 vCPUs (AMD EPYC), summing to 1.7 min.", "Our DFT code, r²SCAN single point, 8 runs (spin-polarised): from 11 s (20 atoms, 200 k-points, light settings) to 72 s (40 atoms, 128 k-points, light settings) on 16 vCPUs (AMD EPYC), summing to 3.8 min.", "Our DFT code, r²SCAN relaxation, 3 runs (spin-polarised): from 15 s (10 atoms, 324 k-points, 5 steps) to 24 s (20 atoms, 243 k-points, 5 steps) on 16 vCPUs (AMD EPYC), summing to 59 s.", "Our DFT code, r²SCAN single point with band energies (20 atoms, 288 k-points, bands at 103 k-points, spin-polarised): 37 s on 16 vCPUs (AMD EPYC).", "Our DFT code, r²SCAN single point with density of states (20 atoms, 81 k-points, 648-point k-mesh for the density of states, spin-polarised): 21 s on 16 vCPUs (AMD EPYC).", "Our DFT code, r²SCAN+SOC single point with density of states (20 atoms, 81 k-points, 648-point k-mesh for the density of states): 94 s on 16 vCPUs (AMD EPYC).", "Together these used 2.1 vCPU-hours."]}}